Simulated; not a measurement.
{"fragment": "cyclo[C(O)CCHCH2CHCCH2CH2]", "formula": "C8H8O", "face": "Pt(111)", "about": "Part of a network of reactions for the thermal atomic layer deposition of Pt on itself. The slab was cut from the crystal at rev-vdW-DF2's lattice (a = 3.954 Å), and is 6.8 Å thick, with its lowest 50% of atoms held. In rev-vdW-DF2's tests of this slab with Cl, CO and an adatom, a finer k-mesh than the energies' moved an energy of adsorption by up to 0.02 eV (1.5%), a wider cell (where the site was the same) by 0.03 eV (1.7%), and more held layers by 0.04 eV (2.7%), where the percentages are of those energies' mean size.", "method": "Plane-wave PAW DFT. rev-vdW-DF2 made the structures and vibrations, from starts that learned potentials proposed, and r²SCAN+rVV10, optB88-vdW and RPBE are single points on those structures. optB88-vdW is close kin to rev-vdW-DF2, so their agreement shows little, and RPBE has no dispersion, so it binds large fragments too weakly. A star marks what is adsorbed. Each fragment is alone in its cell on a clean face, where a film that grows is crowded and rough. Energies are electronic, with no zero-point energy unless they say so. The slab is Pt76, with its lowest 38 atoms held, in a cell of 1.29 nm² by 25 Å, with a dipole correction. Its k-mesh is 2×2 shifted for structures and 3×3 shifted for energies, which are extrapolated from a Gaussian smearing of 0.2 eV. Each energy had a search for lower electronic states. rev-vdW-DF2's also tested for a magnet, and the other methods have spin only where it found one. Free molecules and solids were relaxed in rev-vdW-DF2 too, in cells and meshes of their own, and each method has one cutoff for them and the slab. Atoms count as bonded within 1.22 times the sum of their covalent radii plus 0.1 Å, and hollows of different stacking aren't told apart. Wavenumbers are with the slab held still, so by the reduced mass the stretch of a bond to one of its atoms is too low, by up to about half where that atom is much the lighter.", "search": "The learned potential PET-MAD relaxed 112 starts, which were made by docking it at random sites. It then tried 96 changes to the lowest. Another learned potential relaxed 144 more starts. DFT relaxed 2 of the proposed structures.", "known_errors": ["Against 9 binding energies of H, O and small molecules on Ru, Rh and Ir, derived from measurements, the mean absolute error was 0.33 eV (29% of the mean size) in rev-vdW-DF2, 0.49 (43%) in r²SCAN+rVV10, 0.33 (29%) in optB88-vdW and 0.29 (25%) in RPBE. In rev-vdW-DF2, all of them were too strong. RPBE's error is mostly that of NH₃ and two alkanes, which it binds too weakly or not at all. In rev-vdW-DF2, 7 differences between them of over 0.2 eV (0.61 on average) were 25% off, and 100% had the right sign. So rev-vdW-DF2 missed our pass mark (0.2 eV and 25%, with differences under 50% off and 85% right in sign). Trends between faces are barely tested. No measured case had a halogen, a precursor or a large ligand, or was on Mo or a compound.", "A random 75 early fragments were searched again, about three times as hard and from another seed. In rev-vdW-DF2 that found a state over 0.1 eV lower (3% of a mean formation energy) in 6 of them, by at most 0.8 eV. The larger ones among them had had about 50 to 65 starts on PET-MAD, where later ones have 112."], "first_starts_that_became_something_else_on_PET-MAD": {"[O][C]1[CH2][CH2][C]2[CH][CH2][CH][C]12*": 10, "cyclo[C(O)CCHCH2CCCH2CH2]* + H*": 2, "[C]1[CH][CH2][CH][C]2[CH2][CH2][C]1[O]2*": 1, "cyclo[C(O)CCCH2CHCCH2CH2]* + H*": 1}, "formation_energy_eV": {"reaction": "H2O(g) + 8 CH4(g) → cyclo[C(O)CCHCH2CHCCH2CH2]* + 13 H2(g)", "rev-vdW-DF2": 7.61, "r²SCAN+rVV10": 8.25, "optB88-vdW": 7.71, "RPBE": 11.06, "range": "3.45 eV, 40% of their mean size (0.64 eV without RPBE)", "signs": "agree"}, "in_rev-vdW-DF2": {"bonded": "O to 1 Pt; C to 2 Pt (×2); C to 1 Pt (×2)", "bonds_to_the_slab_Å": {"O1–Pt(s)": [2.13], "C3–Pt(s)": [2.05, 2.16], "C4–Pt(s)": [2.11], "C9–Pt(s)": [2.09], "C11–Pt(s)": [2.04, 2.12]}, "own_bonds_Å": {"O1–C2": 1.28, "C2–C3": 1.46, "C3–C4": 1.49, "C4–C6": 1.53, "C6–C9": 1.53, "C9–C11": 1.49, "C11–C12": 1.52, "C2–C15": 1.51, "C12–C15": 1.56}, "bader_charge_e": -0.24, "bader_charges_e": {"O1": -1.03, "C2": 0.79, "C3": -0.17, "C4": -0.03, "C6": 0.04, "C9": -0.04, "C11": -0.12, "C12": 0.05, "C15": 0.04}, "work_function_eV": {"clean": 5.95, "with_it": 4.76}, "d_band_centre_of_the_bonded_atoms_when_clean_eV": -2.18, "largest_move_of_a_slab_atom_Å": 0.21, "wavenumbers_cm-1": "148 157 199 215 234 246 314 343 379 395 414 455 529 556 597 618 680 708 771 799 850 862 895 921 938 963 997 1000 1052 1081 1126 1154 1160 1179 1228 1257 1269 1283 1313 1380 1398 1402 1445 2863 2899 2927 2942 2953 2959 2987 3039", "poses_and_their_eV_above_it_on_the_structures_mesh": [["O to 1 Pt; C to 2 Pt (×2); C to 1 Pt (×2)", 0.0], ["C to 2 Pt (×2); C to 1 Pt (×2)", 0.13]], "structure_Å": "O1 0.00 0.00 2.12; C2 -0.45 1.16 2.39; C3 -1.50 1.83 1.63; C4 -2.24 3.07 2.02; H5 -3.18 2.85 2.55; C6 -1.51 4.26 2.67; H7 -2.20 5.11 2.68; H8 -1.31 4.04 3.74; C9 -0.20 4.69 2.00; H10 0.25 5.53 2.55; C11 0.80 3.64 1.69; C12 1.36 2.81 2.84; H13 2.18 2.17 2.47; H14 1.79 3.49 3.60; C15 0.29 1.89 3.49; H16 -0.39 2.45 4.14; H17 0.80 1.13 4.11; Pt(s) 0.14 -0.37 0.02; Pt(s) -2.44 0.82 0.12; Pt(s) -0.08 2.49 0.14; Pt(s) -2.82 3.64 0.07; Pt(s) -0.55 5.36 0.05; Pt(s) 2.08 4.19 0.19"}, "run_times": ["a search for a fragment's poses with the learned potential PET-MAD (93 atoms): 896 s on 16 vCPUs (Intel Xeon).", "relaxations with a learned potential, and not DFT (93 atoms): 25 s on one shared H100.", "rev-vdW-DF2 relaxation of a slab, 3 runs (76 to 93 atoms): 85 to 451 s each on 16 vCPUs (AMD EPYC, Intel Xeon).", "rev-vdW-DF2 single point on a slab, with a search for lower electronic states, 3 runs (76 to 93 atoms): 26 to 824 s each on 16 vCPUs (AMD EPYC, Intel Xeon).", "r²SCAN+rVV10 single point on a slab, with a search for lower electronic states, 2 runs (76 to 93 atoms): 201 to 310 s each on 16 vCPUs (AMD EPYC).", "optB88-vdW single point on a slab, with a search for lower electronic states, 2 runs (76 to 93 atoms): 95 to 106 s each on 16 vCPUs (AMD EPYC).", "RPBE single point on a slab, with a search for lower electronic states, 2 runs (76 to 93 atoms): 70 to 88 s each on 16 vCPUs (AMD EPYC, Intel Xeon).", "rev-vdW-DF2 force constants of an adsorbate by finite differences in the DFT code, 3 runs (93 atoms): 935 to 1,308 s each on 16 vCPUs (AMD EPYC, Intel Xeon)."]}